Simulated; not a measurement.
{"formula": "Cu6MoO8", "space_group": "Pm-3", "property": "band gap", "method": {"name": "HSE06, without phonons or spin–orbit coupling", "program": "dft", "known_error": "In our tests on 44 magnetic insulators of 3d metals, HSE06 missed the measured gap, mostly an edge of absorption, by 0.7 eV on average, and was usually too wide."}, "notes": ["Whether the gap is direct is judged in the zone of the magnetic cell, which is twice as large as the crystal's primitive cell and folds its bands.", "Excitations within a partly filled d shell can absorb light far below this gap.", "An atomic sphere holds only a third to three quarters of a 4d or 5d ion's spin.", "The remaining notes are on the crystal's structure and ground state.", "r²SCAN binds monovalent Cu in oxides too weakly against divalent Cu and the metal, by about 0.1 eV for each Cu atom in our test against measurement. So it makes Cu₂O unstable against CuO and Cu, though the real one is stable.", "The gap in r²SCAN+U may be too narrow, but a U on Mo or W can also open a gap in a crystal that is really a metal.", "r²SCAN+U can choose the wrong magnetic order, or give one to a crystal that really has none."], "caution": "Some of these results are doubtful; see the notes after them.", "structure": {"cell": {"a": 5.437}, "sites": [["Cu", "6f", 0.2568, 0, 0.5], ["Mo", "1a", 0, 0, 0], ["O", "8i", 0.231, 0.231, 0.231]], "relaxed_in": "r²SCAN+U (U = 2.7 eV on Mo)", "starting_structure": "a calculated one from the Alexandria database"}, "values": {"band_gap_eV": 2.52, "gap_type": "indirect", "least_direct_gap_eV": 2.77, "sizes_of_the_largest_moments_within_atomic_spheres_μB": {"Mo": 1.26, "Cu": 0.69, "O": 0.19}}, "ground_state": {"method": "r²SCAN+U", "program": "dft", "energy_above_hull_meV_per_atom": 80, "band_gap_eV": 0.42, "magnetic_order": "antiferromagnetic", "kind_of_order_is_decided_in_this_method": false}, "notes_on_the_results": {"notes": ["HSE06 can hold up moments and open a false gap in a compound of a 4d or 5d metal that is really a metal, as many ruthenates and molybdates are.", "The remaining notes are on the crystal's structure and ground state.", "The magnetic order is undecided, since the states that were compared may fill their orbitals differently.", "In its magnetic order, a distortion strains the crystal by up to 2.9% and shifts atoms by up to 0.08 Å, which is averaged out in the structure that is given."]}, "run_times": {"this_property": ["HSE06 single point with band energies (30 atoms, 3×3×3 k-mesh, bands at 4 k-points, spin-polarised): 2.5 min on 16 vCPUs (AMD EPYC)."]}}